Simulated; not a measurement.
{"formula": "Tl3Pm2TmSe6", "space_group": "C2/m", "property": "refractive index and optical absorption", "method": {"name": "r²SCAN+rVV10 by independent particles, moved to HSE06's gap, without excitons, local fields, phonons or spin–orbit coupling", "program": "our DFT code", "known_error": "We have no test with 4f electrons held in the core, and in our tests on 54 other crystals with direct gaps over 1.2 eV, it missed the refractive index measured below the gap by 3% on average."}, "notes": ["If p, d or f levels of Tl form a band edge, spin–orbit coupling mixes them, which can brighten a weak or forbidden transition, though not one that parity forbids. The 4f electrons of Pm and Tm are held in the core, so every transition from or to them is missing, and the real crystal can absorb light below these onsets.", "The onsets share the error of HSE06's gap. In our tests on six semiconductors with 4f electrons in the core, HSE06's gap was narrower than the measured one, mostly an edge of absorption, by 0.35 eV on average and by up to 0.6.", "Coordinates of k are in the reciprocal axes of the conventional cell.", "The remaining notes are on the crystal's structure and ground state.", "Pm and Tm are calculated as trivalent, with their 4f electrons held in the core, so those moments and levels are left out. Their PAW files are pslibrary's, regenerated with an added f projector that was set by agreement with VASP.", "Tm's empty 4f level may really lie below the conduction band, and narrow the gap.", "The gap in r²SCAN+rVV10 is typically 20 to 30% too narrow, by our tests.", "The ground state's values with spin–orbit coupling are our DFT code's without it, plus the changes that VASP finds in r²SCAN, since our DFT code can't add it with our PAW files that hold 4f electrons in the core."], "caution": "Some of these results are doubtful; see the notes after them.", "values": {"refractive_index_at_long_wavelengths": 2.74, "electronic_permittivity": 7.53, "refractive_index_at_589_nm": 3.02, "refractive_index_at_589_nm_by_polarisation": {"along b": 2.99, "along a": 2.99, "perpendicular to the ab plane": 3.07}, "birefringence_at_long_wavelengths": 0.068, "birefringence_at_589_nm": 0.088, "abbe_number": null, "onset_of_direct_absorption_at_1_per_μm_eV": 2.71, "onset_above_band_gap_eV": 1.05, "onset_of_direct_absorption_at_10_per_μm_eV": 3.4, "direct_absorption_at_589_nm_per_μm": 0, "efficiency_of_an_ideal_solar_cell_0.5_μm_thick_by_direct_absorption_percent": 5.1}, "structure": {"cell": {"a": 7.259, "b": 12.565, "c": 8.052, "beta": 107.47}, "sites": [["Tl", "2a", 0, 0, 0], ["Tl", "4g", 0, 0.3309, 0], ["Pm", "4h", 0, 0.1664, 0.5], ["Tm", "2d", 0, 0.5, 0.5], ["Se", "4i", 0.2473, 0, 0.7108], ["Se", "8j", 0.2306, 0.3386, 0.7078]], "relaxed_in": "r²SCAN+rVV10", "starting_structure": "a calculated one from the Alexandria database"}, "ground_state": {"method": "r²SCAN+rVV10", "program": "our DFT code", "energy_above_hull_meV_per_atom": 3, "magnetic_order_without_4f_moments": "none"}, "notes_on_the_results": {"notes": ["Every transition is moved up by 0.28 eV, which makes the least direct gap 2.18 eV, as in HSE06. The band gap in HSE06 is 1.66 eV, and without phonons nothing is absorbed between the two.", "The transition across r²SCAN+rVV10's least direct gap, at the zone-boundary point k = (0, 0, 0.5), is weak: its Kane energy 2|p|²/m is 0.18 eV, as a mean over polarisations. The first transition at that point whose mean Kane energy is 1 eV or more lies 1.11 eV higher.", "Direct absorption that is under 1 per μm, but can still matter in a thick piece, begins at the least direct gap of 2.18 eV.", "The polarisations' onsets lie close together: their spread, from where one reaches 1 per μm to where all do, is 0.06 eV.", "Up to 9 eV, the mean ε₂, smoothed by 0.1 eV, has peaks of 15 at 4.7 eV and 3.3 at 8.1 eV.", "The mean index rises by 0.2688 from 656 to 486 nm, for an Abbe number of 7.5, which doesn't count, since the crystal absorbs at or near those wavelengths.", "Sunlight (AM1.5G) offers 23.8 mA/cm² above the band gap of 1.66 eV, of which a film 500 nm thick on a mirror, with no reflection at its front, absorbs 4.2 by direct transitions. With only the radiative loss of a perfect absorber with that gap, a film's efficiency would be 5.1%. With so indirect a gap a real film also absorbs with a phonon's help, as silicon does, and could be far more efficient.", "Spin–orbit coupling, which is left out, narrows the least direct gap by an estimated 0.16 eV, and may move the onsets by as much. The absorption at 589 nm could then be much stronger."]}, "run_times": {"this_property": ["Our DFT code, HSE06 single point with band energies (12 atoms, 45 k-points, bands at 7 k-points): 10 min on 16 vCPUs (Intel Xeon).", "Our DFT code, r²SCAN+rVV10 single point with independent-particle optics (12 atoms, 48 k-points, 161 bands, k·p interpolation between the k-points): 3.1 min on 4 vCPUs (Intel Xeon).", "Our DFT code, r²SCAN+rVV10 single point with independent-particle optics (12 atoms, 48 k-points, 1 k-point for the optics, 38 empty bands): 91 s on 4 vCPUs (Intel Xeon).", "Together these used 3.1 vCPU-hours."]}}